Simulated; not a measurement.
{"title": "Diffusion of Si through NiAl, by Al vacancies", "series": ["Guests in NiAl, on the Al site", "Si in intermetallic compounds, on a host atom's site"], "method": "Plane-wave PAW DFT in our DFT code, in a neutral periodic cell of the ideal crystal, of fixed size, at 0 K, with no zero-point energy or spin–orbit coupling. The learned potential PET-OMat-S 1.0 proposed starting structures, and gives none of the values. r²SCAN relaxed them with quicker settings: a 2×2×2 k-mesh, a smearing of 0.2 eV, coarser grids, larger cores for a host's late metals, and plane waves that fade out around 390 eV. r²SCAN's energies are single points at those structures, on a 6×6×6 mesh (interpolated from a coarser one) with that cutoff at 510 eV and a search for lower electronic and magnetic states, and are extrapolated from a smearing of 0.1 eV to none. PBEsol, RPBE and optB86b-vdW gave single points on the coarse mesh, with spin only where r²SCAN has moments and with those structures stretched to each one's own lattice, and take r²SCAN's correction for the mesh.", "search": "The potential found 9 forms and tried 51 paths between them. r²SCAN then made 16 relaxations, screened the saddles that could matter by single points, and made 3 climbing-image elastic bands, from bent starts. No saddle's vibrations were calculated. The search allows one vacancy, within 5.2 Å of the guest, and at most one host atom on a wrong site, so it leaves out clusters of vacancies. This is diffusion through the perfect lattice, while in a real film grain boundaries are often much faster.", "definitions": "The migration barrier is the highest saddle of the lowest path found on which the guest can travel without end, over the defect's lowest form. The pair has to travel as a whole, so the vacancy must also get round the guest, or leave it and come back. A binding energy is positive where the two attract. The activation energies are the highest saddle over the lone guest on its site, with and without the cost of making the vacancy, and hold at low temperature while few guests are paired. But where a vacancy costs less than the binding energy, most guests on these sites are paired in equilibrium, so the one with equilibrium vacancies counts from the pair, and equals the migration barrier. Clusters aren't allowed for. A guest that prefers another sort of site has to pay that difference too. A removed host atom goes to a reservoir at either of two limits. Each is where the host meets that pure element (face-centred cubic Ni; face-centred cubic Al) or, if that comes first, where the other element's vacancies cost nothing. Each method has its own limits, which are named as in r²SCAN. These are outer bounds, which ignore antisites, the host's other compounds and any that the guest would form. A relaxation volume is by how much the defect would swell a free crystal, and directions are on the conventional cell's three axes.", "known_errors": "Against measurements, the main method's activation energies with equilibrium vacancies, taken at a pure element's chemical potential or midway between the two and not at these records' narrower limits, were 51% off on average (2.25 eV, and at worst 101% too high, for Mo in MoSi₂) for 10 cases in TiC, ZrC, NbC, NiAl, MoSi₂, TiSi₂, CoSi₂ and TiN, and 9 were too high. That misses our mark for the values. The other functionals erred alike. The cell's size and the search's limits explain a part. The rest, which wasn't tested, is probably that real samples are off stoichiometry, and diffuse by clusters of defects or along boundaries. So diffusion in a real film may be many decades faster. The barrier wasn't checked apart from the other terms. In tests, a final mesh 1.6 times as dense moved 9 barriers by 0.01 eV on average (0.4% of their size, and 0.03 eV at most), and 21 vacancies' formation energies by 0.03 eV on average (1.4% of their size, and 0.13 eV at most). Cells of twice the size moved 14 barriers by 0.09 eV on average (3.0% of their size, and 0.39 eV at most), and 12 vacancies' formation energies by 0.07 eV on average (2.3% of their size, and 0.29 eV at most). VASP in our DFT code's place moved 7 barriers by 0.01 eV on average (0.3% of their size, and 0.02 eV at most), and 4 vacancies' formation energies by 0.01 eV on average (0.3% of their size, and 0.02 eV at most). The search can miss a lower path or form. Of 53 routes that a test searched again, twice as hard and with other potentials, 4 ended with a saddle or a resting form over 0.1 eV lower, and 2 with one that much higher, by up to 23% of the barrier. Binding energies are less sure in proportion. The denser mesh moved 7 of them by 0.03 eV on average (9% of their size, and 0.06 eV at most), and the larger cells moved 10 by 0.04 eV (10%, and 0.14 eV at most).", "doubts": ["Some of these results are doubtful; see the notes after them."], "host": {"name": "NiAl", "structure": "CsCl type", "space_group": "Pm-3m (221)", "r²SCAN lattice constants, Å": [2.864, 2.864, 2.864], "r²SCAN bulk modulus, GPa": 176, "supercell": "108 sites, at least 12.15 Å from their images", "formation energy, eV per atom": {"r²SCAN": -0.67, "PBEsol": -0.67, "RPBE": -0.64, "optB86b-vdW": -0.66}, "r²SCAN mean Bader charges, e": {"Ni": -1.94, "Al": 1.94}, "r²SCAN chemical potentials, in eV from the pure elements'": {"Ni-rich": {"Ni": 0.0, "Al": -1.34}, "Al-rich (where Ni vacancies cost nothing)": {"Ni": -1.06, "Al": -0.29}}}, "values": {"migration barrier, eV": {"r²SCAN": 2.03, "PBEsol": 1.94, "RPBE": 1.67, "optB86b-vdW": 1.75}, "vacancy's formation energy, eV": {"against pure Al": {"r²SCAN": 2.3, "PBEsol": 2.22, "RPBE": 2.08, "optB86b-vdW": 2.13}, "Ni-rich": {"r²SCAN": 0.96, "PBEsol": 0.88, "RPBE": 0.81, "optB86b-vdW": 0.82}, "Al-rich (where Ni vacancies cost nothing)": {"r²SCAN": 2.01, "PBEsol": 2.0, "RPBE": 1.86, "optB86b-vdW": 1.88}}, "activation energy with equilibrium vacancies, eV": {"Ni-rich": {"r²SCAN": 2.88, "PBEsol": 2.71, "RPBE": 2.39, "optB86b-vdW": 2.47}, "Al-rich (where Ni vacancies cost nothing)": {"r²SCAN": 3.93, "PBEsol": 3.83, "RPBE": 3.43, "optB86b-vdW": 3.53}}, "the lone vacancy": "It rebuilds itself, which gains 0.47 eV in r²SCAN with the quicker settings. Empty or shared site: Ni. An atom of Ni stands on a site of Al.", "binding energy of the lowest pair, eV": {"r²SCAN": 0.11, "PBEsol": 0.1, "RPBE": 0.1, "optB86b-vdW": 0.1}, "activation energy at a fixed concentration of vacancies, eV": {"r²SCAN": 1.92, "PBEsol": 1.83, "RPBE": 1.58, "optB86b-vdW": 1.65}, "the path's highest hop that moves the guest": {"in which": "the guest moves 2.79 Å", "its top over the lowest pair, eV": {"r²SCAN": 1.94, "PBEsol": 1.92, "RPBE": 1.58, "optB86b-vdW": 1.67}}, "directions": "That barrier is for travel in all three dimensions.", "agreement": "r²SCAN, PBEsol, RPBE and optB86b-vdW put the migration barrier from 1.67 to 2.03 eV, a spread of 18% of r²SCAN's value."}, "rates": {"about": "Each is log₁₀ of a rate in s⁻¹, as ν exp(−E/kT) with that functional's energy. ν is 6.1 THz, the frequency in a sine-shaped well of the limiting hop's r²SCAN height, length and mass. That leaves out the entropy and the number of equivalent hops, which can add two or more decades, and an error of 0.1 eV is 0.75 decades at 400 °C.", "one pair's passages over the highest saddle": {"100 °C": {"r²SCAN": -14.6, "PBEsol": -13.4, "RPBE": -9.8, "optB86b-vdW": -10.9}, "400 °C": {"r²SCAN": -2.4, "PBEsol": -1.7, "RPBE": 0.3, "optB86b-vdW": -0.3}, "800 °C": {"r²SCAN": 3.3, "PBEsol": 3.7, "RPBE": 4.9, "optB86b-vdW": 4.6}}}, "the lowest form, in r²SCAN": {"form": "The guest is on a site of Al, 0.02 Å from its centre. Empty or shared site: Ni (4.7 Å from the guest). An atom of Ni (3.0 Å from the guest) stands on a site of Al.", "guest's nearest atoms' distances, Å": {"Ni": [2.36, 2.37, 2.37, 2.37, 2.41, 2.41, 2.41, 2.41, 2.96], "Al": [2.89, 2.89, 2.89, 2.89, 2.92]}, "guest's Bader charge, e": 0.24, "guest's Bader volume, Å³": 11.8, "guest's moment, μB": 0.0, "relaxation volume, Å³": -8.6, "atoms around the guest (x y z from it, Å)": "Ni -1.40 -1.30 -1.39; Ni 1.36 -1.37 1.36; Ni -1.38 -1.36 1.37; Ni 1.37 -1.36 -1.37; Ni 1.38 1.41 1.38; Ni -1.39 1.40 -1.39; Ni -1.38 1.41 1.39; Ni 1.39 1.41 -1.38; Al 0.00 0.02 2.89; Al 0.01 0.03 -2.89; Al 2.89 0.02 0.00; Al -2.89 0.03 0.01; Al 0.00 2.92 0.00; Ni -0.06 -2.96 -0.06"}, "the highest saddle, in r²SCAN": {"on a hop in which": "an atom of Al moves 2.8 Å", "that atom's nearest atoms' distances, Å": {"Ni": [2.26, 2.26, 2.3, 2.3]}, "guest's nearest atoms' distances, Å": {"Ni": [2.36, 2.36, 2.38, 2.38, 2.41, 2.41, 2.43, 2.43], "Al": [2.87, 2.88, 2.88, 2.91, 2.91]}, "guest's Bader charge, e": 0.22, "guest's Bader volume, Å³": 12.1, "guest's moment, μB": 0.0, "relaxation volume, Å³": -2.4, "atoms around the guest (x y z from it, Å)": "Ni 1.38 -1.47 1.22; Ni 1.38 1.47 1.23; Ni -1.34 1.37 1.42; Ni -1.34 -1.37 1.42; Ni -1.40 1.38 -1.39; Ni -1.40 -1.38 -1.39; Ni 1.39 1.41 -1.41; Ni 1.39 -1.41 -1.41; Al -2.87 0.00 0.03; Al 2.88 0.00 0.01; Al -0.01 0.00 -2.88; Al -0.04 2.91 -0.01; Al -0.04 -2.91 -0.01; Al 1.40 0.00 2.99"}, "path": {"about": "Energies here are r²SCAN's with the quicker settings, over form A, which is the lowest with the final ones. These hops can be repeated without end, and each round advances the guest by 1.65 Å along [1 -1 -1] on average.", "forms": {"A": {"energy, eV": 0.0, "form": "The guest is on a site of Al, 0.02 Å from its centre. Empty or shared site: Ni (4.7 Å from the guest). An atom of Ni (3.0 Å from the guest) stands on a site of Al."}, "B": {"energy, eV": 0.36, "form": "The guest is on a site of Al, 0.04 Å from its centre. Empty site: Al (2.8 Å from the guest)."}, "C": {"energy, eV": 0.57, "form": "The guest is on a site of Al, 0.02 Å from its centre. Empty site: Al (4.0 Å from the guest)."}}, "hops": [{"from": "A", "to": "B", "in which": "an atom of Ni moves 2.32 Å", "top, eV": 0.89}, {"from": "B", "to": "C", "in which": "an atom of Al moves 2.8 Å", "top, eV": 2.01}, {"from": "C", "to": "B", "in which": "an atom of Al moves 2.8 Å", "top, eV": 2.01}, {"from": "B", "to": "B", "in which": "the guest moves 2.79 Å", "top, eV": 1.94}, {"from": "B", "to": "A", "in which": "an atom of Ni moves 2.32 Å", "top, eV": 0.89}]}, "notes_on_the_results": {"doubts": ["A host atom's hop limits the path, and atoms can take wrong sites well under its top. Cycles with two host atoms on wrong sites weren't tried, so the barrier is an upper bound."]}, "run_times": ["r²SCAN relaxation of the perfect supercell, in our DFT code (108 atoms): 32 s on 16 vCPUs (AMD EPYC).", "r²SCAN single points at the full cutoff, on the fine mesh with a search for lower electronic states, and on the coarse mesh, in our DFT code, 7 runs (107 to 108 atoms): 1,017 to 2,407 s each on 16 vCPUs (AMD EPYC, Intel Xeon).", "single points in PBEsol, RPBE, optB86b-vdW, in our DFT code, 4 runs (107 to 108 atoms): 93 to 556 s each on 8 vCPUs (AMD EPYC, Intel Xeon).", "relaxations of a reference crystal or molecule in each functional, in our DFT code, 8 runs (1 to 8 atoms): 4 to 18 s each on 8 vCPUs (AMD EPYC).", "a search for forms and paths with the learned potential PET-OMat-S 1.0, which only proposes structures (107 atoms): 505 s on 8 vCPUs (AMD EPYC).", "a stretch of the search for the lowest path, which is many r²SCAN relaxations and elastic bands, in our DFT code (107 atoms): 800 s on 16 vCPUs (AMD EPYC).", "a search for single sites' forms with the learned potential PET-OMat-S 1.0, which only proposes structures, 2 runs (107 to 108 atoms): 87 to 195 s each on 4 vCPUs (AMD EPYC).", "r²SCAN relaxations of one site, in our DFT code, 2 runs (107 to 108 atoms): 40 to 54 s each on 8 vCPUs (AMD EPYC)."]}